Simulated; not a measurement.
{"formula": "SrAuInGa2", "space_group": "Imm2", "property": "electric field gradients and quadrupole couplings", "method": {"name": "r²SCAN", "program": "dft", "known_error": "These runs use's own PAW data, which differ from the ground state's."}, "notes": ["The gradients are for atoms at rest. Vzz is the tensor's principal value of largest size. A coupling is the size of eQVzz/h, for the isotope's tabulated quadrupole moment Q (Stone, IAEA, INDC(NDS)-0833, 2021). A site's number counts its element's sites in the structure's order.", "Spin–orbit coupling is left out, which can move the gradients at and beside Au and In. In our tests it moved some heavy elements' by next to nothing, and Bi's in Bi₂Se₃ by over half."], "caution": "Some of these results are doubtful; see the notes after them.", "structure": {"cell": {"a": 4.431, "b": 4.436, "c": 11.586}, "sites": [["Sr", "2a", 0, 0, 0], ["Au", "2a", 0, 0, 0.3902], ["In", "2b", 0, 0.5, 0.7485], ["Ga", "2a", 0, 0, 0.6093], ["Ga", "2b", 0, 0.5, 0.2519]], "relaxed_in": "r²SCAN", "starting_structure": "a calculated one from the Alexandria database"}, "values": {"sites": {"Sr": {"Vzz_1e21_V_per_m2": 4.09, "asymmetry": 0.05, "isotope": "87Sr", "quadrupole_coupling_size_MHz": 30.2, "highest_NQR_line_MHz": 5.03}, "Au": {"Vzz_1e21_V_per_m2": -11.7, "asymmetry": 0.05, "Vzz_axis": "along c (towards a neighbouring Ga)", "isotope": "197Au", "quadrupole_coupling_size_MHz": 155, "highest_NQR_line_MHz": 77.5}, "In": {"Vzz_1e21_V_per_m2": -8.78, "asymmetry": 0.09, "isotope": "115In", "quadrupole_coupling_size_MHz": 164, "highest_NQR_line_MHz": 27.3}, "Ga1": {"Vzz_1e21_V_per_m2": 2.69, "asymmetry": 0.97, "isotope": "69Ga", "quadrupole_coupling_size_MHz": 11.1, "highest_NQR_line_MHz": 6.37}, "Ga2": {"Vzz_1e21_V_per_m2": -4.06, "asymmetry": 0.13, "isotope": "69Ga", "quadrupole_coupling_size_MHz": 16.8, "highest_NQR_line_MHz": 8.42}}}, "ground_state": {"method": "r²SCAN", "program": "dft", "energy_above_hull_meV_per_atom": 15, "magnetic_order": "none"}, "notes_on_the_results": {"notes": ["By Löwdin's projections in the DFT code, Au's d orbitals hold 9.59 electrons, and dxy + dx²−y² − (dxz + dyz)/2 − dz² is +0.02, with z along the axis of Vzz. These counts move charge from anions to cations, so they compare only between sites with like neighbours, and to about 0.03 electron. A positive imbalance makes Vzz more positive, but uneven p orbitals, which aren't counted, often outweigh it.", "The gradient at Au is less sure than the known error says. Those of linear gold(I) were 11 to 38% too small, and those of square-planar gold(III) up to 1.9 mm/s off, most of all where the measured one is near zero.", "At Sr, In, Ga1 and Ga2, a coarser mesh of k-points may change the gradient by up to a quarter, or by 0.04 × 10²¹ V/m² where it is small.", "Where the asymmetry is near 1, Vzz's sign and axis say little."]}, "run_times": {"this_property": ["r²SCAN single point with electric field gradients (5 atoms, 3,840 k-points): 2.0 min on 4 vCPUs (Intel Xeon).", "r²SCAN single point with electric field gradients on a coarser k-mesh as a check (5 atoms, 1,600 k-points): 81 s on 4 vCPUs (Intel Xeon).", "r²SCAN single point (5 atoms, 864 k-points): 50 s on 4 vCPUs (AMD EPYC).", "Together these used 17 vCPU-minutes."]}}